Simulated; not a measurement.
{"formula": "RhSe4", "space_group": "P2_1/c", "property": "one free layer's structure and bands, and the energy to peel it off the crystal", "method": {"name": "r²SCAN+rVV10", "program": "dft", "known_error": "In our tests its exfoliation energies lay within the wide scatter of measurements for three crystals and 35% under the one measurement for a fourth, and of gapless layers only graphene has been compared, whose work function it put 0.3 eV too low."}, "notes": ["The layer's values leave out spin–orbit coupling.", "The shortest contact between the crystal's layers is Se–Se.", "The layer was relaxed with about 14 Å of vacuum between its images, keeping its symmetry, and wasn't tested for distortions or unstable vibrations. Its cell is converged to about 0.3% by its stress, with any steps made between relaxations in fixed cells.", "The space group and the ground state are the bulk crystal's, as are the sizes of the errors in the later notes, though their warnings about the method hold for the layer too."], "caution": "Some of these results are doubtful; see the notes after them.", "structure": {"free_layer": {"layer_group_in_its_standard_setting": "p2_1/b11", "cell": {"a": 4.908, "b": 6.767, "gamma": 90.0}, "columns": ["element", "x", "y", "height_Å"], "atoms": [["Rh", 0.0, 0.0, 0.0], ["Rh", 0.5, 0.5, 0.0], ["Se", 0.1854, 0.5278, -1.896], ["Se", 0.3146, 0.0278, -1.896], ["Se", 0.6951, 0.2236, -1.302], ["Se", 0.8049, 0.7236, -1.302], ["Se", 0.1951, 0.2764, 1.302], ["Se", 0.3049, 0.7764, 1.302], ["Se", 0.6854, 0.9722, 1.896], ["Se", 0.8146, 0.4722, 1.896]], "relaxed_in": "r²SCAN+rVV10"}, "bulk_crystal": {"cell": {"a": 6.663, "b": 4.92, "c": 6.766, "beta": 89.72}, "sites": [["Rh", "2a", 0, 0, 0], ["Se", "4e", 0.1945, 0.1942, 0.2757], ["Se", "4e", 0.2849, 0.6891, 0.9688]], "relaxed_in": "r²SCAN+rVV10", "starting_structure": "a calculated one from the Alexandria database"}}, "values": {"exfoliation_energy_meV_per_Å2": 22.7, "exfoliation_energy_meV_per_atom": 75, "exfoliation_energy_from_a_better_stacking_meV_per_Å2": 23.8, "layer_band_gap_eV": 0.0, "layer_states_at_fermi_level_per_eV_per_atom": 0.43, "layer_work_function_eV": 5.57, "layer_magnetic_order": "none", "layer_thickness_between_outermost_nuclei_Å": 3.79, "layer_strain_when_freed_percent": {"least": -0.2, "greatest": 0.0}, "layer_spacing_in_the_crystal_Å": 6.66, "shortest_contact_between_layers_Å": 3.45}, "ground_state": {"method": "r²SCAN+rVV10", "program": "dft", "energy_above_hull_meV_per_atom": 75, "magnetic_order": "none"}, "notes_on_the_results": {"notes": ["By an estimate from runs of rigid layers, the crystal would gain 1.2 meV/Å² by sliding its layers to another stacking."]}, "run_times": {"this_property": ["r²SCAN+rVV10 single point, 13 runs (10 atoms): from 8 s (88 k-points, cell with vacuum) to 24 s (880 k-points) on 16 vCPUs, summing to 3.3 min.", "r²SCAN+rVV10 relaxation in a fixed cell, 4 runs (10 atoms, 88 k-points, cell with vacuum): from 11 s to 25 s (both of those: 5 steps) on 16 vCPUs, summing to 61 s.", "r²SCAN+rVV10 single point with band energies (10 atoms, 96 k-points, bands at 122 k-points, cell with vacuum): 17 s on 16 vCPUs (AMD EPYC).", "Together these used 74 vCPU-minutes."]}}